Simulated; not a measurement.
{"formula": "CoNi2RhIr", "space_group": "P2_1/m", "property": "Bader charges", "method": {"name": "r²SCAN, with Bader's analysis of the density", "program": "our DFT code", "known_error": "In our tests on over 100 crystals, our DFT code's and VASP's mean charges of an element differed by 0.01 e in the median, and by about 0.3 e at most, in perchlorates, where our DFT code's match a calculation with all the electrons."}, "notes": ["A Bader charge is not an oxidation state: in a salt it's usually smaller, and in an alloy it also counts how the atoms share the space.", "Our own script averages the atoms' charges, and gives any maximum of the density on a bond between two like atoms of a non-metal or metalloid to those atoms.", "Electrons between the atoms, as in an electride, count as an atom's unless the density has a maximum there.", "The values leave out spin–orbit coupling.", "The remaining notes are on the crystal's structure and ground state.", "r²SCAN puts the magnetic metals Cr, Fe and Co too low in energy beside many of their compounds, so one that has been made can seem unstable, most of all where that element is among its competing phases.", "r²SCAN can give a metal moments that are too large, or that the real one lacks, and can choose the wrong order."], "structure": {"cell": {"a": 5.598, "b": 3.721, "c": 5.859, "beta": 91.38}, "sites": [["Co", "2e", 0.1396, 0.25, 0.0449], ["Ni", "2e", 0.7606, 0.25, 0.2502], ["Ni", "2e", 0.9567, 0.25, 0.6551], ["Rh", "2e", 0.338, 0.25, 0.4501], ["Ir", "2e", 0.553, 0.25, 0.8521]], "relaxed_in": "r²SCAN", "starting_structure": "a calculated one from the Alexandria database"}, "values": {"mean_charges_e": {"Co": 0.34, "Ni": 0.09, "Rh": -0.16, "Ir": -0.37}, "mean_basin_volumes_Å3": {"Co": 10.3, "Ni": 10.6, "Rh": 13.9, "Ir": 15.6}}, "ground_state": {"method": "r²SCAN", "program": "our DFT code", "energy_above_hull_meV_per_atom": 43, "magnetic_order": "ferromagnetic"}, "run_times": {"this_property": ["Our DFT code, r²SCAN single point with Bader charges (10 atoms, 720 k-points, spin-polarised): 92 s on 16 vCPUs (Intel Xeon)."]}}